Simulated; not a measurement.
{"material": "P4/nmm ZrSiSe(001) on I4₁/amd WB(001)", "family": "joints between two conductors", "design": {"substrate": "WB", "film": "ZrSiSe", "fit": 1}, "method": "One abrupt interface between two stoichiometric slabs in vacuum, at 0 K, with the film strained to the substrate. Indices are on the axes of each space group's standard setting. Each crystal was relaxed beforehand in r²SCAN+rVV10 in VASP. The learned potential PET-MAD ranked its faces and endings, and with D3 chose the arrangement, and but for magnetic metals and some other magnets set the film's thinning and inner displacements and each slab's far face, which DFT holds as they are. r²SCAN+rVV10 in our DFT code (PAW, 480 eV, dipole correction) relaxed up to 6 Å on each side of the interface, and the same atoms of each slab alone, for up to three pairs of endings. The values are those of the pair with the highest work of separation less the cost of its two cuts, which is the potential's less what the bare slabs gain in DFT.", "check_against_measurements": {"summary": "The works were compared with published values for 30 pairs. The 6 pairs of solid elements, whose values rest on estimated surface energies, were 0.27 J/m² off (root mean square), but the 24 of a metal on a carbide, nitride or boride, mostly measured as liquid drops and then raised by 28% (the median by which the solid metals' calculated surface energies exceed their liquids' measured surface tensions), were 1.3 J/m² too high on average, and their differences hardly beat predicting none (1.15 against 1.26 J/m²). The work functions of 41 faces, nearly all of elements, were 0.31 eV off, and 0.11 eV too low on average. Works between other compounds, and the distance, are unchecked. About a fifth of the library was added after this comparison: most of its magnets, ordered alloys and semimetals, every crystal of over 24 atoms, and those with Pr, Nd or a noble gas.", "properties": {"work of separation": {"bar": "missed, with an error in a change of 1.18 J/m², against a bar of 0.45 and 1.44 for predicting no change", "least_change_taken_as_resolved": "1.45 J/m²"}, "contact potential": {"bar": "missed, with an error in a change of 0.41 eV, against a bar of 0.30 and 0.82 for predicting no change", "least_change_taken_as_resolved": "0.45 eV"}}}, "warnings": ["Nothing tests how far the two crystals would react in time, or whether this interface could be grown. Other faces, endings or oxygen contents can give very different values."], "caution": "Some of these results are doubtful; see the notes after them.", "substrate": {"formula": "WB", "space_group": "I4_1/amd", "lattice_lengths_A": [3.123, 3.123, 16.836], "face": "(001)", "cells_in_the_ending": 1, "outer_planes_before_relaxing": "B, W at 0.7 Å, W at 2.5 Å", "on_the_relaxed_bare_face": "each element's outermost atom lies at a depth of 0.0 Å for B and 0.5 Å for W", "bare_work_function_eV": 4.65}, "film": {"formula": "ZrSiSe", "space_group": "P4/nmm", "lattice_lengths_A": [3.61, 3.61, 8.538], "face": "(001)", "cells_in_the_ending": 1, "outer_planes_before_relaxing": "Se, Zr at 1.0 Å", "on_the_relaxed_bare_face": "each element's outermost atom lies at a depth of 0.0 Å for Se, 1.2 Å for Zr and 3.4 Å for Si", "note": "The lattice lengths are the unstrained crystal's, and the bare levels the strained film's.", "bare_work_function_eV": 4.84}, "fit": "4 cells of ZrSiSe(001) on 5 of WB(001), with [010] along [2-10], in 48.8 Å² and 108 atoms; the film is strained by −3.3% and −3.3% in the plane and +4.6% along its normal", "values": {"work_of_separation_J_per_m2": 0.81, "shortest_distance_across_A": 2.68, "contact_potential_eV": 0.19}, "standard_errors": {}, "definitions": {"work_of_separation_J_per_m2": "The energy to part the interface into two relaxed slabs, with the film still strained.", "shortest_distance_across_A": "The shortest distance between an atom of the substrate and one of the film.", "contact_potential_eV": "The film's work function less the substrate's, on the bare faces that join."}, "search": ["the learned potential PET-MAD, with D3's dispersion, relaxed 32 placings, and has a work of separation of 0.71 J/m² for this one", "WB ends, before relaxing and in one cell of its face, in B, W at 0.7 Å, W at 2.5 Å", "ZrSiSe ends, before relaxing and in one cell of its face, in Se, Zr at 1.0 Å"], "other_endings": [], "bonding": "shortest distance across 2.68 Å (Se–B, the film's atom first); contacts within 1.17 times their covalent radii and 0.7 Å of both atoms' shortest: Se–W 8.2 per nm² at 2.83 Å, Zr–W 2.1 per nm² at 3.89 Å", "structure": {"cell_A": [[3.123, 6.247, 0.0], [-6.247, 3.123, 0.0], [0.0, 0.0, 43.2]], "symbols": "B W W B B W W B B W W B B W W B B W W B B W W B B W W B B W W B B W W B B W W B B W W B B W W B B W W B B W W B B W W B Se Zr Si Si Zr Se Se Zr Si Si Zr Se Se Zr Si Si Zr Se Se Zr Si Si Zr Se Se Zr Si Si Zr Se Se Zr Si Si Zr Se Se Zr Si Si Zr Se Se Zr Si Si Zr Se", "substrate_atoms": 60, "positions_from_the_learned_potential_A": [[-1.56, 6.25, 7.1], [-3.12, 4.68, 7.58], [-1.56, 6.24, 9.4], [-0.0, 4.68, 10.03], [-1.56, 4.68, 11.12], [-3.13, 3.12, 11.82], [-1.56, 4.69, 13.59], [0.0, 6.25, 14.29], [-0.0, 4.69, 15.35], [-1.54, 3.11, 16.0], [-0.06, 4.73, 17.94], [-1.54, 3.15, 18.26], [-4.69, 3.12, 7.1], [-3.12, 7.81, 7.58], [-4.69, 3.12, 9.4], [-0.0, 7.81, 10.03], [-1.56, 7.81, 11.12], [-3.13, 6.25, 11.82], [-1.56, 7.81, 13.58], [-3.12, 3.12, 14.29], [-3.12, 1.57, 15.36], [-1.55, 6.26, 16.0], [-3.07, 1.62, 17.93], [-1.59, 6.27, 18.26], [-4.69, 6.25, 7.1], [-0.0, 1.56, 7.58], [-4.69, 6.24, 9.4], [-3.13, 4.68, 10.03], [-4.69, 4.68, 11.12], [3.12, 6.25, 11.82], [-4.68, 4.68, 13.59], [-3.13, 6.25, 14.29], [-3.12, 4.68, 15.37], [-4.69, 3.11, 16.0], [-3.13, 4.68, 17.8], [-4.66, 3.09, 18.26], [1.56, 6.25, 7.1], [-0.0, 4.68, 7.58], [1.56, 6.24, 9.4], [-3.13, 7.81, 10.03], [1.56, 4.68, 11.12], [-0.0, 3.12, 11.82], [1.56, 4.69, 13.59], [3.12, 6.24, 14.29], [-3.13, 7.8, 15.36], [1.55, 3.13, 16.0], [-3.18, 7.74, 17.94], [1.53, 3.09, 18.26], [-1.56, 3.12, 7.1], [-0.0, 7.81, 7.58], [-1.56, 3.12, 9.4], [-0.0, 1.56, 10.03], [-1.56, 1.56, 11.12], [-0.0, 6.25, 11.82], [-1.56, 1.56, 13.59], [-0.0, 3.12, 14.28], [0.0, 1.55, 15.35], [1.56, 6.24, 16.02], [0.06, 1.5, 17.94], [1.56, 6.24, 18.3], [-1.57, 7.81, 36.1], [-5.47, 3.91, 34.9], [-3.13, 8.59, 32.75], [-3.91, 3.12, 32.75], [-1.56, 7.8, 30.58], [-5.47, 3.9, 29.46], [-1.57, 7.8, 27.12], [-5.47, 3.9, 26.0], [-3.12, 8.59, 23.85], [-3.91, 3.12, 23.82], [-1.57, 7.8, 21.68], [-5.54, 3.99, 20.52], [-3.13, 4.69, 36.1], [-3.91, 7.03, 34.9], [-4.69, 5.47, 32.75], [-2.35, 6.24, 32.75], [-3.13, 4.68, 30.58], [-3.91, 7.02, 29.46], [-3.13, 4.68, 27.12], [-3.91, 7.02, 26.0], [-4.68, 5.46, 23.82], [-2.34, 6.24, 23.83], [-3.13, 4.68, 21.63], [-3.82, 7.09, 20.52], [1.56, 6.25, 36.1], [-2.35, 2.35, 34.9], [-0.0, 7.03, 32.75], [-0.79, 1.56, 32.75], [1.56, 6.24, 30.58], [-2.35, 2.34, 29.46], [1.56, 6.24, 27.12], [-2.35, 2.34, 26.0], [-0.01, 7.02, 23.85], [-0.79, 1.56, 23.85], [1.56, 6.24, 21.74], [-2.43, 2.27, 20.52], [-0.0, 3.13, 36.1], [-0.79, 5.47, 34.9], [-1.56, 3.9, 32.75], [0.78, 4.68, 32.75], [-0.0, 3.12, 30.58], [-0.78, 5.46, 29.46], [-0.0, 3.12, 27.12], [-0.78, 5.46, 26.0], [-1.57, 3.9, 23.82], [0.78, 4.67, 23.85], [-0.0, 3.12, 21.68], [-0.71, 5.37, 20.52]], "relaxed_positions_A": [[-1.56, 6.25, 7.1], [-3.12, 4.68, 7.58], [-1.56, 6.24, 9.4], [-0.0, 4.68, 10.03], [-1.56, 4.68, 11.12], [-3.13, 3.12, 11.82], [-1.57, 4.69, 13.58], [0.0, 6.25, 14.28], [-0.0, 4.69, 15.36], [-1.55, 3.11, 15.98], [-0.04, 4.72, 17.93], [-1.55, 3.14, 18.21], [-4.69, 3.12, 7.1], [-3.12, 7.81, 7.58], [-4.69, 3.12, 9.4], [-0.0, 7.81, 10.03], [-1.56, 7.81, 11.12], [-3.13, 6.25, 11.82], [-1.56, 7.81, 13.58], [-3.12, 3.12, 14.28], [-3.12, 1.56, 15.37], [-1.55, 6.26, 15.98], [-3.09, 1.6, 17.94], [-1.58, 6.27, 18.21], [-4.69, 6.25, 7.1], [-0.0, 1.56, 7.58], [-4.69, 6.24, 9.4], [-3.13, 4.68, 10.03], [-4.69, 4.68, 11.12], [3.12, 6.25, 11.82], [-4.68, 4.68, 13.58], [-3.13, 6.24, 14.28], [-3.13, 4.68, 15.38], [-4.7, 3.11, 15.98], [-3.13, 4.68, 17.83], [-4.67, 3.1, 18.21], [1.56, 6.25, 7.1], [-0.0, 4.68, 7.58], [1.56, 6.24, 9.4], [-3.13, 7.81, 10.03], [1.56, 4.68, 11.12], [-0.0, 3.12, 11.82], [1.56, 4.69, 13.58], [3.12, 6.24, 14.28], [-3.13, 7.8, 15.37], [1.54, 3.13, 15.98], [-3.16, 7.77, 17.94], [1.54, 3.1, 18.21], [-1.56, 3.12, 7.1], [-0.0, 7.81, 7.58], [-1.56, 3.12, 9.4], [-0.0, 1.56, 10.03], [-1.56, 1.56, 11.12], [-0.0, 6.25, 11.82], [-1.56, 1.56, 13.58], [-0.0, 3.12, 14.27], [0.0, 1.55, 15.36], [1.56, 6.25, 16.0], [0.04, 1.53, 17.93], [1.56, 6.24, 18.27], [-1.57, 7.82, 36.2], [-5.47, 3.91, 35.01], [-3.13, 8.59, 32.85], [-3.91, 3.12, 32.85], [-1.56, 7.8, 30.68], [-5.47, 3.9, 29.56], [-1.57, 7.81, 27.22], [-5.47, 3.9, 26.1], [-3.12, 8.59, 23.92], [-3.91, 3.12, 23.91], [-1.56, 7.81, 21.76], [-5.52, 3.99, 20.6], [-3.13, 4.69, 36.2], [-3.91, 7.03, 35.01], [-4.69, 5.47, 32.85], [-2.35, 6.25, 32.85], [-3.13, 4.68, 30.68], [-3.91, 7.02, 29.56], [-3.13, 4.68, 27.22], [-3.91, 7.02, 26.1], [-4.68, 5.47, 23.91], [-2.34, 6.24, 23.91], [-3.13, 4.68, 21.72], [-3.82, 7.07, 20.6], [1.56, 6.25, 36.2], [-2.35, 2.35, 35.01], [-0.0, 7.03, 32.85], [-0.79, 1.56, 32.85], [1.56, 6.24, 30.68], [-2.35, 2.34, 29.56], [1.56, 6.24, 27.22], [-2.35, 2.34, 26.1], [-0.01, 7.02, 23.92], [-0.79, 1.56, 23.92], [1.56, 6.24, 21.77], [-2.44, 2.29, 20.6], [-0.0, 3.13, 36.2], [-0.79, 5.47, 35.01], [-1.56, 3.91, 32.85], [0.78, 4.68, 32.85], [-0.0, 3.12, 30.68], [-0.78, 5.46, 29.56], [-0.0, 3.12, 27.22], [-0.78, 5.46, 26.1], [-1.57, 3.9, 23.91], [0.78, 4.68, 23.92], [-0.0, 3.12, 21.77], [-0.73, 5.37, 20.6]], "largest_force_eV_per_A": 0.022}, "notes_on_the_results": {"warnings": ["ZrSiSe has few states at its Fermi level, which its faces, strain or doping can therefore move, and it's calculated without spin–orbit coupling."]}, "run_times": ["structure search with the learned potential PET-MAD and D3 (108 atoms): 127 s on 16 vCPUs (Intel Xeon).", "r²SCAN+rVV10 relaxation of a slab in our DFT code, 3 runs (48 to 108 atoms): 30 to 148 s each on 16 vCPUs (AMD EPYC).", "r²SCAN+rVV10 single point of a slab in our DFT code (108 atoms): 320 s on 60 vCPUs (Intel Xeon).", "r²SCAN+rVV10 single point of a slab in our DFT code, 2 runs (48 to 60 atoms): 91 to 96 s each on 16 vCPUs (AMD EPYC)."]}